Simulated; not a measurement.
{"formula": "MgNiF5", "space_group": "P2_1/c", "property": "magnetic ordering temperature, exchange couplings and magnons", "method": {"name": "r²SCAN+U (U = 2.4 eV on Ni) fit to collinear orders' energies, with a classical Monte Carlo", "program": "The DFT code and UppASD 6.0.2", "known_error": "On oxides and fluorides with a U it was mostly too low, and came within a quarter of the measured ordering temperature for 7 of 9 in our first test but only 1 of 11 in a second, where it gave 0.1 to 2 times the measured one, and it was far too high for a ferromagnetic iodide."}, "notes": ["These values belong to the calculated collinear order, which may well not be the real one, and another order would have others.", "The couplings are from the energies of collinear orders, with the relaxed crystal held. 23 runs were made, in cells of up to 56 atoms. The k-meshes have 20 to 36 points.", "The model leaves out anisotropy, which can hold a collinear order against a small gain.", "The Curie–Weiss temperature is much rougher than an ordering temperature, and can have the wrong sign where couplings compete.", "A coupling's neighbours are the number of such pairs that an atom of its first site has, on average.", "With the same couplings, quantum spins S would have mean-field and Curie–Weiss temperatures (S + 1)/S times as large as these classical ones.", "With a U the couplings and magnons may still be too strong. Classical spins order too low, which can hide that in the temperature.", "The remaining notes are on the crystal's structure and ground state.", "In our tests on five chlorides and bromides, the gap in r²SCAN with a U was up to 1.5 eV too narrow. We have tested no fluoride, whose gap may be several eV too narrow.", "r²SCAN+U can choose the wrong magnetic order, or give one to a crystal that really has none."], "caution": "Some of these results are doubtful; see the notes after them.", "structure": {"cell": {"a": 4.872, "b": 9.286, "c": 7.429, "beta": 110.76}, "sites": [["Mg", "4e", 0.0326, 0.0141, 0.2338], ["Ni", "4e", 0.383, 0.2427, 0.625], ["F", "4e", 0.0711, 0.1243, 0.599], ["F", "4e", 0.1407, 0.1093, 1.0094], ["F", "4e", 0.3034, 0.6436, 0.3444], ["F", "4e", 0.3353, 0.1686, 0.3623], ["F", "4e", 0.3855, 0.5997, 0.7556]], "relaxed_in": "r²SCAN+U (U = 2.4 eV on Ni)", "starting_structure": "a calculated one from the Materials Project"}, "values": {"neel_temperature_K": null, "mean_field_temperature_K": 74, "curie_weiss_temperature_K": -70, "model_keeps_the_order": false, "magnon_bandwidth_meV": null, "mean_spins_with_what_they_induce_μB": {"Ni": 1.0}, "chief_couplings": [{"pair": "Ni–Ni", "distance_Å": 3.72, "neighbours": 2, "spins": "opposed", "J_meV": -9.4}, {"pair": "Ni–Ni", "distance_Å": 4.87, "neighbours": 2, "spins": "parallel", "J_meV": 0.0}, {"pair": "Ni–Ni", "distance_Å": 4.98, "neighbours": 2, "spins": "opposed", "J_meV": 0.11}, {"pair": "Ni–Ni", "distance_Å": 4.98, "neighbours": 2, "spins": "opposed", "J_meV": -0.06}, {"pair": "Ni–Ni", "distance_Å": 5.16, "neighbours": 1, "spins": "parallel", "J_meV": 0.21}, {"pair": "Ni–Ni", "distance_Å": 5.39, "neighbours": 1, "spins": "parallel", "J_meV": -0.02}, {"pair": "Ni–Ni", "distance_Å": 5.73, "neighbours": 1, "spins": "parallel", "J_meV": 0.01}, {"pair": "Ni–Ni", "distance_Å": 5.94, "neighbours": 1, "spins": "parallel", "J_meV": 0.35}, {"pair": "Ni–Ni", "distance_Å": 6.62, "neighbours": 2, "spins": "opposed", "J_meV": 0.02}, {"pair": "Ni–Ni", "distance_Å": 7.3, "neighbours": 2, "spins": "parallel", "J_meV": 0.01}, {"pair": "Ni–Ni", "distance_Å": 7.43, "neighbours": 2, "spins": "parallel", "J_meV": -0.01}]}, "ground_state": {"method": "r²SCAN+U", "program": "dft", "energy_above_hull_meV_per_atom": 44, "magnetic_order": "antiferromagnetic"}, "notes_on_the_results": {"notes": ["They are fitted to E = −Σ J e·e over pairs of unit vectors, so a positive J favours parallel spins. There are 14 couplings, out to 7.4 Å, which take in those of longer bonds. Of the couplings, 3 are too small to tell from none, and taken as none. The fit has no separate term for 2 bonds within that reach, the shortest at 7.10 Å, so their couplings are either missing or taken in by others. The fit misses the energies by 0.00 meV per spin, where those energies span 19 meV per spin.", "All of one atom's couplings add up to: Ni +19.1 meV. In such a sum each counts as positive where it favours this order. In the model, parallel spins lie 19 meV per spin above this order, with the structure held.", "Cooled in UppASD, the model ends in a spiral or canted state, 0.01 meV per spin below this order. That gain is 0.1% of the cooled state's energy. In that state the Ni–Ni pairs at 4.98 Å that are opposed in this order have a mean cosine of −0.46, and the Ni–Ni pairs at 5.94 Å that are parallel in this order have a mean cosine of +0.79.", "In a classical Monte Carlo (UppASD) the cooled state orders at 13 K, against 74 K in mean field. Since that state isn't the collinear order that was calculated, only the mean-field figure, which is nearly the same for both, is given as a value. Its couplings of over a twentieth of the strongest join the spins only into chains. The Monte Carlo's figure then rests on what little holds the order together, and on the shape of the sample that was simulated, so it isn't given as a value. Whether and where the real crystal orders would also depend on quantum fluctuations and on the anisotropy, which is left out."]}, "run_times": {"this_property": ["r²SCAN+U single point, 23 runs (spin-polarised): from 13 s (28 atoms, 36 k-points) to 31 s (56 atoms, 20 k-points) on 16 vCPUs (AMD EPYC), summing to 8.3 min.", "UppASD, classical Heisenberg Monte Carlo temperature scan with the model's ground state and spin waves (4 spins and 36 couplings per cell, supercells of some thousands of spins): 69 s on 16 vCPUs (AMD EPYC).", "Together these used 2.5 vCPU-hours."]}}